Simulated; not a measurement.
{"formula": "BaZnF4", "space_group": "Cmc2_1", "property": "point defect", "of": {"defect": "Zn on Ba's site"}, "method": {"name": "HSE06 supercell at one k-point, with the atoms held where r²SCAN left them after a search in PBEsol, and corrected for its size", "program": "VASP 6.6.1, with our DFT code for the band gap and the permittivities, and pydefect 0.10.1 for the correction"}, "notes": ["Charges from +2 to −2 were calculated, in a supercell of 48 atoms whose images lie 9.5 Å apart. There, at one mean-value k-point, away from Γ, VASP relaxed 16 defect structures with PBEsol, and then, with r²SCAN, the best at each charge that the defect held. A relaxation stops, often at its first step in the second functional, once it is predicted to gain under 4 meV more in the first or 8 meV in the second, and that gain is counted. One that runs out of steps may have up to 50 meV left. The size correction (after Kumagai and Oba) uses a static permittivity of 9.7 to 16.3 by axis.", "An electron that might trap itself beside it wasn't sought.", "The remaining notes are on the crystal's structure and ground state.", "The gap of a halide in r²SCAN is typically 25 to 35% too narrow, by our tests."], "caution": "Some of these results are doubtful; see the notes after them.", "values": {"stable_charges": null, "transition_levels": null}, "structure": {"cell": {"a": 4.212, "b": 14.497, "c": 5.823}, "sites": [["Ba", "4a", 0, 0.1463, 0], ["Zn", "4a", 0, 0.4122, 0.0375], ["F", "4a", 0, 0.0777, 0.5483], ["F", "4a", 0, 0.3012, 0.2394], ["F", "4a", 0, 0.3312, 0.767], ["F", "4a", 0, 0.4718, 0.3615]], "relaxed_in": "r²SCAN", "starting_structure": "a measured one from the Crystallography Open Database"}, "ground_state": {"method": "r²SCAN", "program": "our DFT code", "energy_above_hull_meV_per_atom": 2, "magnetic_order": "none"}, "notes_on_the_results": {"notes": ["VASP then ran HSE06 on four of the defect's structures and on the perfect cell, with the atoms held. Those are the states that were stable in r²SCAN or might become so, and the hybrid hasn't tested any other charge. The valence-band top is the perfect cell's highest level, moved by r²SCAN's step from its k-point to the true top, and the gap of 7.1 eV is HSE06's by our DFT code.", "Its levels in HSE06 aren't settled, since the study in r²SCAN, with self-interaction taken out, traps a hole on it, and the hybrid binds it less than that study does, and by under 0.6 eV if at all, on a structure from that study.", "Counting from the valence-band top, the study from r²SCAN's energies, in the same gap, has (+1/0) at 1.47 eV; (0/−2) at 5.81 eV. That study's energy at a charge of +1 isn't plain r²SCAN's, whose self-interaction tends to spread a carrier. The trapped hole's energy is taken from its orbital, as calculated in the same structure without that carrier. Not all of that study's levels are settled.", "These further numbers aren't settled. By HSE06's own states, at +1, 0, −1 and −2, (+1/0) lies 0.06 eV above the valence-band top, and (0/−2) lies 1.33 eV below the conduction-band bottom."], "on_the_method": {"known_error": "This sort of defect wasn't checked systematically, but donors' levels deeper than 0.1 eV were 0.3 eV from measured ones on average, and anion vacancies' 0.5 eV."}}, "run_times": {"this_property": ["Our DFT code, r²SCAN single point (12 atoms, 48 k-points): 11 s on 4 vCPUs (AMD EPYC).", "Our DFT code, HSE06 single point with band energies (12 atoms, 36 k-points, bands at 3 k-points): 51 s on 16 vCPUs (AMD EPYC).", "Our DFT code, r²SCAN single point with band energies (12 atoms, 135 k-points, bands at 4 k-points): 13 s on 4 vCPUs (AMD EPYC).", "Our DFT code, r²SCAN DFPT Γ-point phonons, permittivity and Born charges with their ground state (12 atoms, 48 k-points, further k-points of its own for the field's response): 24 s on 16 vCPUs (AMD EPYC).", "pydefect, finite-size charge corrections, 27 runs: 1 to 3 s each on 4 vCPUs (AMD EPYC), summing to 58 s.", "Its runs, timed or not, include those on the perfect crystal, and the semilocal search for the defect's structures."]}}